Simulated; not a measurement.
{"formula": "C13H16N4O3", "space_group": "P-1", "property": "refractive index and optical absorption", "method": {"name": "r²SCAN+rVV10 by independent particles, moved to HSE06's gap, without excitons, local fields, phonons or spin–orbit coupling", "program": "dft", "known_error": "In our tests on three crystals of molecules or rare-gas atoms the refractive index was 6 to 9% too high, partly because their relaxed cells are denser than the measured ones."}, "notes": ["Local fields, which are strong in a molecule or a molecular ion, would lower the index most along its bonds, and can halve the birefringence, though they hardly changed a carbonate's.", "The onsets rest on HSE06's gap, which is too narrow in such crystals, and leave out excitons, which lower a real edge and so take back much of that error, or reverse it. In our two tests, that gap lay 0.3 and 0.4 eV above the measured edge of absorption.", "Coordinates of k are in the reciprocal axes of the conventional cell.", "The remaining notes are on the crystal's structure and ground state.", "In a crystal of molecules, the gap in r²SCAN+rVV10 was typically 35 to 45% narrower than by G₀W₀ in our tests."], "structure": {"cell": {"a": 6.799, "b": 7.377, "c": 14.174, "alpha": 85.17, "beta": 84.68, "gamma": 64.65}, "sites": [["C", "2i", 0.0102, 0.2467, 0.3172], ["C", "2i", 0.0704, 0.1647, 0.1604], ["C", "2i", 0.1334, 0.3553, 0.3014], ["C", "2i", 0.1628, 0.4449, 0.3784], ["C", "2i", 0.1669, 0.6052, 0.177], ["C", "2i", 0.1955, 0.2715, 0.1365], ["C", "2i", 0.2433, 0.2479, 0.0394], ["C", "2i", 0.2488, 0.3814, 0.2067], ["C", "2i", 0.3395, 0.153, 0.6179], ["C", "2i", 0.3678, 0.3265, 0.9695], ["C", "2i", 0.4069, 0.9198, 0.751], ["C", "2i", 0.468, 0.795, 0.3883], ["C", "2i", 0.4991, 0.2979, 0.218], ["H", "2i", -0.0087, 0.6717, 0.1707], ["H", "2i", 0.1156, 0.6873, 0.5456], ["H", "2i", 0.1471, 0.0831, 0.9504], ["H", "2i", 0.1994, 0.8374, 0.6039], ["H", "2i", 0.2013, 0.6862, 0.2296], ["H", "2i", 0.2456, 0.6269, 0.1091], ["H", "2i", 0.2042, 0.2532, 0.6628], ["H", "2i", 0.2832, 0.1551, 0.5482], ["H", "2i", 0.2706, 0.4857, 0.9509], ["H", "2i", 0.3297, 0.9024, 0.4296], ["H", "2i", 0.4128, 0.244, 0.9048], ["H", "2i", 0.4159, 0.7941, 0.3178], ["H", "2i", 0.4191, 0.6861, 0.85], ["H", "2i", 0.4746, 0.6143, 0.7303], ["H", "2i", 0.4872, 0.3538, 0.5771], ["H", "2i", 0.5167, 0.3125, 0.9989], ["O", "2i", 0.0183, 0.8563, 0.7513], ["O", "2i", 0.3522, 0.0559, 0.8041], ["O", "2i", 0.4002, 0.9478, 0.6561], ["N", "2i", 0.0364, 0.081, 0.0886], ["N", "2i", 0.0915, 0.7775, 0.6005], ["N", "2i", 0.1464, 0.134, 0.015], ["N", "2i", 0.1941, 0.5214, 0.4402]], "relaxed_in": "r²SCAN+rVV10", "starting_structure": "a measured one from the Crystallography Open Database"}, "values": {"refractive_index_at_long_wavelengths": 1.69, "electronic_permittivity": 2.85, "refractive_index_at_589_nm": 1.72, "refractive_index_at_589_nm_by_polarisation": {"at 54° from a": 1.54, "at 43° from c": 1.75, "at 40° from b": 1.85}, "birefringence_at_long_wavelengths": 0.282, "birefringence_at_589_nm": 0.313, "abbe_number": 32, "onset_of_direct_absorption_at_1_per_μm_eV": 4.83, "onset_above_band_gap_eV": 0.06, "onset_of_direct_absorption_at_10_per_μm_eV": 4.84, "direct_absorption_at_589_nm_per_μm": 0, "efficiency_of_an_ideal_solar_cell_0.5_μm_thick_by_direct_absorption_percent": 0.0}, "ground_state": {"method": "r²SCAN+rVV10", "program": "dft", "energy_above_hull_meV_per_atom": 218, "magnetic_order": "none"}, "notes_on_the_results": {"notes": ["Every transition is moved up by 0.86 eV, which makes the least direct gap 4.83 eV, as in HSE06. The band gap in HSE06 is 4.77 eV, and without phonons nothing is absorbed between the two.", "The transition across r²SCAN+rVV10's least direct gap, at a point near k = (0.47, −0.05, 0.38), is weak: its Kane energy 2|p|²/m is 0.24 eV, as a mean over polarisations. The first transition at that point whose mean Kane energy is 1 eV or more lies 1.72 eV higher. But absorption is strong just above that gap, so the transition across the least direct gap doesn't describe the edge.", "Some polarisation reaches 1 per μm at 4.83 eV, and at 5.36 eV all of them do, a spread of 0.53 eV. The first polarisation lies at 27° from b and the last at 47° from c, 74° apart.", "Up to 12 eV, the mean ε₂, smoothed by 0.1 eV, has 5 peaks, of which the lowest in energy and the most prominent are 2.5 at 5.1 eV, 1.2 at 5.8 eV, 2.5 at 6.3 eV and 3.1 at 8.7 eV.", "The remaining notes are on the crystal's structure and ground state.", "Its volume ends 6% smaller than in the measured structure from which it began. The calculation leaves out thermal and zero-point expansion."]}, "run_times": {"this_property": ["HSE06 single point with band energies (72 atoms, 12 k-points, bands at 7 k-points): 48 s on 32 vCPUs (Intel Xeon).", "r²SCAN+rVV10 single point with independent-particle optics (72 atoms, 32 k-points, 16-point k-mesh for the optics, 269 bands, k·p interpolation between the k-points): 74 s on 16 vCPUs (Intel Xeon).", "r²SCAN+rVV10 single point with independent-particle optics (72 atoms, 32 k-points, 1 k-point for the optics, 105 empty bands): 70 s on 16 vCPUs (Intel Xeon).", "Together these used 64 vCPU-minutes."]}}